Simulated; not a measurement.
{"formula": "Hf6FeSe2", "space_group": "P-62m", "property": "magnetic moments under pressure", "method": {"name": "r²SCAN, from cells of slightly less and more volume with the shape and atoms relaxed, at 0 K", "program": "dft", "known_error": "In our tests of r²SCAN on three strongly magnetic metals, the net moment's fall with pressure was within 12% of the measured one in two of them, but three times too small in YFe₂, and in 29 crystals whose d ln m/d ln V was 1 or more, another meta-GGA found no magnetic order in half, and typically differed by a factor of two in the rest."}, "notes": ["The values leave out spin–orbit coupling.", "The remaining notes are on the crystal's structure and ground state.", "r²SCAN can give a metal moments that are too large, or that the real one lacks, and can choose the wrong order."], "caution": "The crystal's structure or ground state is in some doubt; see the notes after the results.", "structure": {"cell": {"a": 7.493, "c": 3.453}, "sites": [["Hf", "3f", 0.4097, 0, 0], ["Hf", "3g", 0.7528, 0, 0.5], ["Fe", "1a", 0, 0, 0], ["Se", "2d", "1/3", "2/3", 0.5]], "relaxed_in": "r²SCAN", "starting_structure": "a calculated one from the Open Quantum Materials Database"}, "values": {"log_moment_slope_with_log_volume": 5.0, "hydrostatic_bulk_modulus_GPa": 136}, "ground_state": {"method": "r²SCAN", "program": "dft", "energy_above_hull_meV_per_atom": 96, "magnetic_order": "antiferromagnetic", "kind_of_order_is_decided_in_this_method": false}, "notes_on_the_results": {"notes": ["With 2% less and more volume (steps of 0.02 in ln V), and the shape and atoms relaxed, in the same magnetic order, the pressure changes by +2.85 and −2.61 GPa, which is a bulk modulus of 136 GPa. Each 1% of volume changes a by 0.33% and c by 0.33%.", "The integral of the spin density's size, which is 0.16 μB per atom, changes by −9.75% when squeezed and by +10.27% when stretched, so d ln m/d ln V is 5.00.", "The remaining notes are on the crystal's structure and ground state.", "The magnetic order is undecided, since the lowest states are too close to rank with confidence."]}, "run_times": {"this_property": ["r²SCAN relaxation in a fixed cell, 6 runs (18 atoms, 264 k-points, spin-polarised): from 2.1 min (2 steps) to 4.2 min (3 steps) on 16 vCPUs (Intel Xeon), summing to 20 min."]}}